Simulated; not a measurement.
{"formula": "Ag12SnTe7", "space_group": "R-3", "property": "relaxed structure and formation energy", "method": {"name": "r²SCAN+rVV10", "program": "dft"}, "notes": ["The hull is built from a list of measured and predicted phases of these elements, in the same method. Most of those were relaxed by a learned potential and then loosely by DFT, which in a few left the potential's cell as it was.", "In our tests the cohesive energies of 22 transition metals missed by 0.4 eV per atom on average, and a compound carries its elements' errors in proportion.", "A label such as Ag1 counts that element's sites, in the structure's order.", "The formation energy is relative to fcc Ag, grey Sn and trigonal Te.", "Our list of phases has no other structure of this formula, so none was compared.", "r²SCAN+rVV10 puts Cu's and Ag's filled d levels too high, so such a compound's gap is typically 0.6 to 1.1 eV too narrow, and can close."], "caution": "Some of these results are doubtful; see the notes after them.", "values": {"formation_energy_eV_per_atom": -0.022, "energy_above_hull_meV_per_atom": 80, "cohesive_energy_eV_per_atom": 2.97, "band_gap_eV": 0.06, "gap_is_direct": false, "least_direct_gap_eV": 0.16, "density_g_per_cm3": 7.91, "volume_Å3_per_atom": 24.22, "magnetic_order": "none", "formation_energy_with_spin_orbit_eV_per_atom": -0.016, "band_gap_with_spin_orbit_eV": 0.0, "states_at_fermi_level_with_spin_orbit_per_eV_per_atom": 0.011, "dimensions_of_bonding": 3, "is_polar": false, "nearest_neighbours_Å": {"Ag–Te": 2.74, "Sn–Te": 3.13}, "neighbours": {"Ag1": "4 Te (2 at 2.82 to 2.87 and 2 at 3.26 to 3.27 Å) and 5 Ag at 2.91 to 3.33 Å", "Ag2": "3 Te (1 at 2.74, 1 at 2.79 and 1 at 2.88 Å) and 6 Ag at 2.91 to 3.22 Å", "Sn": "6 Te at 3.13 Å [SnTe₆ octahedron]", "Te1": "6 Ag at 2.79 Å", "Te2": "6 Ag (4 at 2.74 to 2.88 and 2 at 3.26 to 3.27 Å) and 1 Sn at 3.13 Å"}, "lowest_mixture_of_other_formulas": [{"formula": "Ag2Te", "space_group": "P2_1/c", "share_of_atoms": 0.75, "formation_energy_eV_per_atom": -0.081, "structure_is_from": "the Materials Project"}, {"formula": "AgSnTe2", "space_group": "R-3m", "share_of_atoms": 0.2, "formation_energy_eV_per_atom": -0.208, "structure_is_by_analogy": true}, {"formula": "Ag", "share_of_atoms": 0.05}], "energy_above_that_mixture_meV_per_atom": 80}, "structure": {"cell": {"a": 12.752, "c": 10.32}, "sites": [["Ag", "18f", 0.0316, 0.2642, 0.262], ["Ag", "18f", 0.0916, 0.244, 0.5607], ["Sn", "3a", 0, 0, 0], ["Te", "3b", 0, 0, 0.5], ["Te", "18f", -0.0028, 0.7992, 0.1766]], "relaxed_in": "r²SCAN+rVV10", "before_relaxation": {"source": "a calculated one from the Alexandria database", "space_group": "R-3", "cell": {"a": 12.857, "c": 10.971}, "sites": [["Ag", "18f", 0.0231, 0.2573, 0.2286], ["Ag", "18f", 0.0861, 0.2405, 0.5738], ["Sn", "3a", 0, 0, 0], ["Te", "3b", 0, 0, 0.5], ["Te", "18f", 0, 0.8024, 0.1784]]}}, "notes_on_the_results": {"notes": ["DFT reaches this structure both by itself and after a learned potential has taken the relaxation's first steps. No distortion of lower symmetry was looked for, except any that an order of spins or orbitals brings, so the crystal may be unstable against one.", "The values with spin–orbit coupling rest on a further run, with no atom moved. All the others leave it out. The states at the Fermi level that it has with the coupling are averaged over about 0.1 eV, and the mesh of k-points doesn't resolve so few.", "With a gap as narrow as this crystal's, r²SCAN+rVV10 can put the wrong valley lowest, as it does in Ge.", "Through its 4 Te, Ag1 shares edges with 3 Ag and 1 Sn, and corners with 14 Ag (Ag–Te–Ag 56 to 164°) and 2 Sn. Through its 3 Te, Ag2 shares an edge with 1 Ag, and corners with 13 Ag (Ag–Te–Ag 56 to 180°) and 2 Sn. Through its 6 Te, Sn shares edges with 6 Ag, and corners with 24 Ag.", "No moments survive from a start with parallel spins.", "The band gap is indirect, from the zone-boundary point k = (0.5, 0, 0.5) to a point near k = (0.67, −0.13, 0.27). At their nearest, the two edges' k-points lie 0.17 Å⁻¹ apart. The least direct gap lies at the zone-boundary point k = (0.5, 0, 0.5). Here k is in the reciprocal axes of the conventional cell.", "With spin–orbit coupling any gap is at most 0.04 eV."], "on_the_method": {"known_error": "On compounds with a large volume per atom in our tests, it missed measured formation enthalpies by 0.06 eV per atom and volumes by 1.7% on average. Its competing phases and elements may have used any of our builds. Put on one zero, their energies agreed within 0.13 meV per atom in nine of ten, but about one magnetic run in fifty ended in another state."}}, "run_times": {"relaxation_and_ground_state": ["The learned potential PET-MAD, first guess at the structure, which DFT may not use (20 atoms): 11 s on 4 vCPUs (AMD EPYC).", "r²SCAN+rVV10 single point, 6 runs (20 atoms): from 7 s (100 k-points) to 16 s (128 k-points) on 16 vCPUs, summing to 71 s.", "r²SCAN+rVV10 single point, 2 runs (20 atoms, 3×3×3 k-mesh): 9 s (light settings) and 12 s on 4 vCPUs (Intel Xeon).", "r²SCAN+rVV10 relaxation, 3 runs (20 atoms): from 8 s (3×3×3 k-mesh, 2 steps) to 26 s (54 k-points, 7 steps) on 16 vCPUs (Intel Xeon), summing to 49 s.", "r²SCAN+rVV10 single point with band energies, 3 runs (20 atoms, 54 k-points): from 8 s (bands at 15 k-points) to 21 s (bands at 47 k-points) on 16 vCPUs, summing to 46 s.", "r²SCAN+rVV10+SOC single point with band energies (20 atoms, 3×3×3 k-mesh, bands at 11 k-points): 22 s on 16 vCPUs (AMD EPYC).", "r²SCAN+rVV10+SOC single point with density of states (20 atoms, 54 k-points, 432-point k-mesh for the density of states): 9.2 min on 16 vCPUs (AMD EPYC).", "Together these used 3.3 vCPU-hours."]}}